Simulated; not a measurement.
{"title": "Si₂H₆(g) → SiH₃* + SiH₃*, at the two atoms of one dimer (bare Ga and bare As) on GaAs(001)-c(4×4)α", "sort": "dissociative adsorption", "process": "epitaxy on GaAs from the vapour, or its doping, pretreatment or contamination", "equation": "Si₂H₆(g) → SiH₃* + SiH₃*", "surface": "GaAs(001)-c(4×4)α: blocks of three Ga–As dimers on a whole layer of As. It is clean. The site is the two atoms of one dimer (Ga and As), which are bare. That dimer is the middle one of its block. In the equation, * marks a group on the surface.", "molecules": ["disilane"], "series": [{"series": "dissociative adsorption, as the face changes (reaction: Si₂H₆(g) → SiH₃* + SiH₃*; crystal: GaAs; cover of the other sites: none)", "what_changes": "the face", "here": "(001)-c(4×4)α, at the two atoms of one dimer (bare Ga and bare As)"}, {"series": "dissociative adsorption, as the reaction changes (crystal: GaAs; face: (001)-c(4×4)α; cover of the other sites: none; at the two atoms of one dimer (bare Ga and bare As))", "what_changes": "the reaction", "here": "Si₂H₆(g) → SiH₃* + SiH₃*"}], "method": {"slab": "The slab has 8 atomic layers, and was built at the bulk's r²SCAN+rVV10 lattice constants. Its lowest two layers are held, as is the underside's ending of H on three dangling bonds in four. The top's reconstruction and cover were chosen, and weren't tested against others. For this record DFT relaxed all but the 28 held atoms of the slab's 74 (Ga₂₇As₃₅H₁₂), in a periodic cell of 11.30 by 11.30 Å at 90° (1.28 nm²) that is 27.5 Å high.", "dft": "Plane-wave PAW DFT in our DFT code, with a cutoff of 510 eV (around which the plane waves fade out), a 2×2 mesh of k-points shifted from Γ by 0.5 and 0.5 of a step, Gaussian smearing of 0.02 eV and a dipole correction. Each gas is one molecule in a box, at the same cutoff. Structures were converged on r²SCAN+rVV10's own forces, to 0.03 eV/Å unless a doubt says otherwise, by our optimiser, in which a learned potential only chooses the next point. Each energy is then a single point with a search for lower electronic states, magnetic ones included. The values in HSE06-D3(BJ), rev-vdW-DF2 and RPBE are such single points on r²SCAN+rVV10's structures, and not those methods' own minima or saddles. RPBE has no dispersion term, so can put a state that dispersion binds, as it does a large adsorbed molecule, far too high. The values on a finer k-mesh are single points on the same structures. VASP 6.6.1 repeated r²SCAN+rVV10's single points, with its own PAW datasets and a cutoff of 600 eV.", "search": "Paths were searched with the potential PET-MAD (PET-MAD-S 1.6, learned from r²SCAN without spin), with D3(BJ) added. From 2 choices of reacting atoms it relaxed 143 poses with the bonds half made, tried to climb from 20 of them to saddles, and drove the bonds from 10 other starts, and found 13 paths, repeats included. The choices were of these sorts: SiH₃ goes to the Ga atom and SiH₃ to the As atom; SiH₃ goes to the As atom and SiH₃ to the Ga atom. 4 of the lowest paths were then tried in DFT. The record gives one that runs downhill from the gas if there is one, and otherwise the lowest, preferring those without side reactions. Each saddle has a negative curvature in DFT, and was followed down on both sides. A lower path, or another reaction altogether, may exist. Any barrier between the gas and the path's start wasn't searched for in DFT.", "zero_point_terms": "They are harmonic, from the vibrations of 14 atoms at and around the reacting bonds, with all the others held. Each is for r²SCAN+rVV10's own states, and needn't suit a method whose value is between others.", "warnings": "The optimiser's points go through the program's interface for dynamics, which can warn of a trajectory's energy whenever the search jumps to an unrelated structure. A real change of electronic state at a given structure shows against its single point, and is then listed as a doubt."}, "known_errors": ["This sort of step missed our check against measurements. Against 3 measured activation energies of hydrides' and HCl's sticking on Si(001) and Ge(001), with zero-point terms added and the lowest of our mechanisms for each, r²SCAN+rVV10 was off by 0.33 eV on average (98% of their mean size), and too low in each. On the same structures the error was 0.26 eV (77%) in HSE06-D3(BJ), 0.21 eV (62%) in rev-vdW-DF2, 0.19 eV (57%) in RPBE. An apparent activation energy of sticking is only a rough measure of the saddle's energy from the gas.", "In 94 random steps of this kind, a second search with two to four times the tries found a path more than 0.1 eV lower, or one with no barrier, in 6, where barriers averaged 1.0 eV. Six slower ones hadn't ended, and neither search can find a mechanism that wasn't among its routes.", "On our structures, mostly of non-metals, VASP's single points repeated 133 of r²SCAN+rVV10's barriers to 0.008 eV on average (1% of their mean size), and 159 reaction energies to 0.012 eV (1%). A finer k-mesh moved such values by under 0.01 eV on average (under 1%), and by 0.17 eV at most.", "Energies are electronic ones, extrapolated to no smearing, with no zero-point, thermal or entropy terms and no spin–orbit coupling. They hold for this slab and coverage, and the slab's size wasn't varied for this case."], "reacting_bonds": {"site_and_mechanism": "SiH₃ goes to the Ga atom and SiH₃ to the As atom", "bonds_to_form": ["Si75–Ga4", "Si76–As6"], "bonds_to_break": ["Si75–Si76"]}, "outcome": "One saddle was found on the path.", "values": [{"quantity": "barrier", "definition": "The energy of the saddle less that of the adsorbed complex. The path itself starts 0.07 eV above the latter, and no barrier between those two was calculated.", "eV": {"r²SCAN+rVV10": 1.2, "HSE06-D3(BJ)": 1.3, "rev-vdW-DF2": 1.1, "RPBE": 1.07, "r²SCAN+rVV10 on a finer k-mesh": 1.2, "r²SCAN+rVV10 in VASP": 1.21}, "agreement": "The slab's 3 methods with dispersion span 0.20 eV, or 17% of r²SCAN+rVV10's value.", "zero_point_term_to_add_eV": {"r²SCAN+rVV10": -0.01}}, {"quantity": "saddle's energy from the gas", "definition": "The energy of the saddle less that of the reactants apart. It's negative where the saddle lies below the gas's level.", "eV": {"r²SCAN+rVV10": 0.66, "HSE06-D3(BJ)": 0.54, "rev-vdW-DF2": 0.66, "RPBE": 1.34, "r²SCAN+rVV10 on a finer k-mesh": 0.66, "r²SCAN+rVV10 in VASP": 0.66}, "agreement": "The slab's 3 methods with dispersion agree on the sign, and span 0.12 eV, or 18% of r²SCAN+rVV10's value. RPBE, without dispersion, has the same sign as r²SCAN+rVV10.", "zero_point_term_to_add_eV": {"r²SCAN+rVV10": 0.02}}, {"quantity": "reverse barrier", "definition": "The energy of the saddle less that of the path's end.", "eV": {"r²SCAN+rVV10": 1.56, "HSE06-D3(BJ)": 1.69, "rev-vdW-DF2": 1.4, "RPBE": 1.49, "r²SCAN+rVV10 on a finer k-mesh": 1.56, "r²SCAN+rVV10 in VASP": 1.57}, "agreement": "The slab's 3 methods with dispersion span 0.29 eV, or 19% of r²SCAN+rVV10's value.", "zero_point_term_to_add_eV": {"r²SCAN+rVV10": -0.01}}, {"quantity": "largest rise", "definition": "Each method's own largest rise from one state to a later one, between the reactants and the products, among the states that it calculated. In r²SCAN+rVV10 it's from the adsorbed complex to the saddle.", "eV": {"r²SCAN+rVV10": 1.2, "HSE06-D3(BJ)": 1.3, "rev-vdW-DF2": 1.1, "RPBE": 1.34, "r²SCAN+rVV10 on a finer k-mesh": 1.2, "r²SCAN+rVV10 in VASP": 1.21}, "agreement": "The slab's 3 methods with dispersion span 0.20 eV, or 17% of r²SCAN+rVV10's value.", "zero_point_term_to_add_eV": {"r²SCAN+rVV10": -0.01}}, {"quantity": "adsorption energy", "definition": "The energy of the adsorbed complex less that of the reactants apart. It's negative where the gas binds, before it reacts. Only places near the reacting sites were searched.", "eV": {"r²SCAN+rVV10": -0.54, "HSE06-D3(BJ)": -0.76, "rev-vdW-DF2": -0.44, "RPBE": 0.28, "r²SCAN+rVV10 on a finer k-mesh": -0.54, "r²SCAN+rVV10 in VASP": -0.54}, "agreement": "The slab's 3 methods with dispersion agree on the sign, and span 0.32 eV, or 59% of r²SCAN+rVV10's value. RPBE, without dispersion, has the opposite sign to r²SCAN+rVV10.", "zero_point_term_to_add_eV": {"r²SCAN+rVV10": 0.03}}, {"quantity": "reaction energy", "definition": "The energy of the path's end less that of the reactants apart. It's negative where the step releases energy. The product is the minimum in which this path ends, and may not be the lowest.", "eV": {"r²SCAN+rVV10": -0.9, "HSE06-D3(BJ)": -1.15, "rev-vdW-DF2": -0.74, "RPBE": -0.14, "r²SCAN+rVV10 on a finer k-mesh": -0.9, "r²SCAN+rVV10 in VASP": -0.9}, "agreement": "The slab's 3 methods with dispersion agree on the sign, and span 0.41 eV, or 46% of r²SCAN+rVV10's value. RPBE, without dispersion, has the same sign as r²SCAN+rVV10.", "zero_point_term_to_add_eV": {"r²SCAN+rVV10": 0.02}}], "rate_constants": {"about": "log₁₀ of rates in s⁻¹ over one saddle at one site, by harmonic transition-state theory. Each takes its method's energies, and r²SCAN+rVV10's quantum vibrations of the atoms that the zero-point terms cover, with those under 50 cm⁻¹ raised to that. The spread is that of the methods with dispersion. It isn't the whole error, since tunnelling, other paths, anharmonic motion and the other atoms' entropy are left out. None is given where a barrier is too low for the theory, or from a molecule that the method binds by under 3kT. They haven't been checked against measurements, and aren't rates of growth or etching.", "tables": [{"of": "From the gas over the saddle. It's for a free site and an ideal gas at 1 Torr, and holds while adsorbed molecules mostly desorb again. None is given where they would mostly fill the site.", "rates": [{"celsius": 400, "log10_per_second": {"r²SCAN+rVV10": -3.5, "HSE06-D3(BJ)": -2.6, "rev-vdW-DF2": -3.5, "RPBE": -8.6}, "spread_in_decades": 0.9}, {"celsius": 550, "log10_per_second": {"r²SCAN+rVV10": -2.4, "HSE06-D3(BJ)": -1.7, "rev-vdW-DF2": -2.4, "RPBE": -6.6}, "spread_in_decades": 0.7}, {"celsius": 700, "log10_per_second": {"r²SCAN+rVV10": -1.7, "HSE06-D3(BJ)": -1.0, "rev-vdW-DF2": -1.7, "RPBE": -5.2}, "spread_in_decades": 0.7}]}, {"of": "From the adsorbed complex over the saddle. The molecule can desorb instead, so this doesn't rank gases by how readily they react.", "rates": [{"celsius": 400, "log10_per_second": {"r²SCAN+rVV10": 3.7, "HSE06-D3(BJ)": 2.9, "rev-vdW-DF2": 4.5, "RPBE": null}, "spread_in_decades": 1.6}, {"celsius": 550, "log10_per_second": {"r²SCAN+rVV10": 5.4, "HSE06-D3(BJ)": 4.7, "rev-vdW-DF2": 6.0, "RPBE": null}, "spread_in_decades": 1.3}, {"celsius": 700, "log10_per_second": {"r²SCAN+rVV10": 6.5, "HSE06-D3(BJ)": 6.0, "rev-vdW-DF2": 7.0, "RPBE": null}, "spread_in_decades": 1.0}]}, {"of": "Backwards from the path's end over the saddle.", "rates": [{"celsius": 400, "log10_per_second": {"r²SCAN+rVV10": 0.1, "HSE06-D3(BJ)": -0.9, "rev-vdW-DF2": 1.3, "RPBE": 0.6}, "spread_in_decades": 2.2}, {"celsius": 550, "log10_per_second": {"r²SCAN+rVV10": 2.2, "HSE06-D3(BJ)": 1.4, "rev-vdW-DF2": 3.2, "RPBE": 2.7}, "spread_in_decades": 1.8}, {"celsius": 700, "log10_per_second": {"r²SCAN+rVV10": 3.7, "HSE06-D3(BJ)": 3.0, "rev-vdW-DF2": 4.5, "RPBE": 4.0}, "spread_in_decades": 1.5}]}]}, "states": {"about": "All of these are r²SCAN+rVV10's, unless a key names another method. An atom's number is its place in the cell, and a bonded neighbour is any atom within about 1.3 times the sum of the covalent radii, which at a saddle can be a mere contact. Energies count from the surface before the step, with any arriving gas far away. An imaginary wavenumber is from DFT's curvature along a direction that the optimiser's model gave, so its size is a lower limit. Stiff vibrations are the harmonic ones above 1300 cm⁻¹, of the atoms around the reacting bonds alone. Bader's charges are left out where their basins were doubtful, and on a slab with covalent bonds between like atoms, where their signs can mislead. Löwdin's are on another scale, and are too positive by the electrons that their orbitals miss, as their mean shows. A slab's gap and edges are those of the whole thin slab at its k-points, surface states and underside included, so they aren't the material's own. Those points omit Γ, so they can overstate even the slab's gap, and serve only to compare states. Where a molecule has no bound empty level, its LUMO is a state of its box. The dipole is the whole cell's, and is positive where its positive end is on top.", "in_order": [{"state": "the surface before the step", "is": "a minimum", "bonded_neighbours_Å": {"Ga4": "As10 2.40, As11 2.40, As6 2.47", "As6": "Ga4 2.47, As12 2.50, As14 2.51"}, "loewdin_charges_e": {"Ga4": 0.25, "As6": 0.02, "mean of all atoms": 0.03}, "gap_eV": {"r²SCAN+rVV10": 1.15, "HSE06-D3(BJ)": 1.59}, "band_edges_from_the_vacuum_eV": {"r²SCAN+rVV10": {"highest_filled": -4.95, "lowest_empty": -3.79}, "HSE06-D3(BJ)": {"highest_filled": -5.14, "lowest_empty": -3.54}}, "dipole_e_Å": -0.17}, {"state": "the arriving gas", "is": "a molecule of Si₂H₆", "lengths_Å": {"Si75–Si76": 2.34}, "stiff_vibrations_per_cm": [2209, 2214, 2215, 2216, 2224, 2225], "bonded_neighbours_Å": {"Si75": "H80 1.48, H81 1.48, H82 1.48, Si76 2.34", "Si76": "H79 1.48, H78 1.48, H77 1.48, Si75 2.34"}, "loewdin_charges_e": {"Si75": 0.4, "Si76": 0.4, "mean of all atoms": 0.05}, "homo_lumo_gap_eV": {"r²SCAN+rVV10": 7.19, "HSE06-D3(BJ)": 7.45}}, {"state": "the adsorbed complex", "is": "a minimum off the path, the lowest that was found with the gas whole, which may lie at another site", "energy_eV": -0.54, "lengths_Å": {"Si75–Si76": 2.35, "H82–Ga4": 2.03, "Si75–Ga4": 3.19}, "stiff_vibrations_per_cm": [1955, 2125, 2205, 2214, 2234, 2240], "bonded_neighbours_Å": {"Ga4": "As11 2.41, As10 2.41, As6 2.49", "Si75": "H80 1.48, H81 1.49, H82 1.53, Si76 2.35", "Si76": "H79 1.48, H78 1.49, H77 1.50, Si75 2.35", "H82": "Si75 1.53"}, "loewdin_charges_e": {"Ga4": 0.2, "Si75": 0.46, "Si76": 0.42, "H82": -0.09, "mean of all atoms": 0.03}, "gap_eV": {"r²SCAN+rVV10": 1.18, "HSE06-D3(BJ)": 1.63}, "dipole_e_Å": 0.1}, {"state": "the path's start", "is": "a minimum", "energy_eV": -0.47, "lengths_Å": {"Si75–Ga4": 4.58, "Si76–As6": 4.14, "Si75–Si76": 2.34}}, {"state": "the saddle", "is": "a saddle", "energy_eV": 0.66, "lengths_Å": {"Si75–Ga4": 2.46, "Si76–As6": 2.72, "Si75–Si76": 3.19}, "angles_deg": {"Si76–Si75–Ga4": 52, "Si75–Si76–As6": 114}, "imaginary_wavenumber_per_cm": 66, "stiff_vibrations_per_cm": [2143, 2174, 2192, 2213, 2223, 2245], "bonded_neighbours_Å": {"Ga4": "As11 2.43, As10 2.44, As6 2.99, Si75 2.46, Si76 2.57", "As6": "As14 2.48, As12 2.48, Si76 2.72, Ga4 2.99", "Si75": "H81 1.48, H82 1.49, H80 1.49, Ga4 2.46", "Si76": "H79 1.48, H77 1.49, H78 1.49, Ga4 2.57, As6 2.72"}, "loewdin_charges_e": {"Ga4": -0.06, "As6": 0.09, "Si75": 0.44, "Si76": 0.49, "mean of all atoms": 0.03}, "gap_eV": {"r²SCAN+rVV10": 0.63, "HSE06-D3(BJ)": 1.01}, "dipole_e_Å": -0.04, "other_bonds_since_the_reactants": "Ga4–As6 parted"}, {"state": "the path's end", "is": "a minimum", "energy_eV": -0.9, "lengths_Å": {"Si75–Ga4": 2.38, "Si76–As6": 2.36, "Si75–Si76": 4.39}, "stiff_vibrations_per_cm": [2188, 2197, 2213, 2222, 2244, 2247], "bonded_neighbours_Å": {"Ga4": "Si75 2.38, As11 2.45, As10 2.45, As6 2.61", "As6": "Si76 2.36, As14 2.48, As12 2.48, Ga4 2.61", "Si75": "H82 1.49, H81 1.49, H80 1.49, Ga4 2.38", "Si76": "H77 1.48, H79 1.48, H78 1.48, As6 2.36"}, "loewdin_charges_e": {"Ga4": 0.05, "As6": 0.09, "Si75": 0.36, "Si76": 0.52, "mean of all atoms": 0.03}, "gap_eV": {"r²SCAN+rVV10": 1.05, "HSE06-D3(BJ)": 1.5}, "dipole_e_Å": -0.03}]}, "structures": {"about": "Positions in Å of the reacting groups and the atoms that hold them, with the vacuum along +z. The slab is periodic in its plane, so two bonded atoms may be printed a cell apart. The minima and saddles are r²SCAN+rVV10's.", "the path's start": "Ga4 6.48 6.48 16.28; As6 8.20 8.20 16.77; As10 7.13 4.31 15.46; As11 4.33 7.14 15.41; As12 9.86 7.10 15.26; As14 7.10 9.85 15.25; Si75 2.84 6.38 19.06; Si76 5.13 6.86 19.20; H77 5.44 8.27 18.84; H78 5.72 6.54 20.52; H79 5.91 6.00 18.21; H80 2.24 6.69 20.38; H81 2.22 7.24 18.02; H82 2.64 4.94 18.73", "the saddle": "Ga4 6.15 6.17 16.73; As6 8.30 8.26 16.76; As10 7.16 4.39 15.39; As11 4.34 7.13 15.42; As12 9.84 7.06 15.24; As14 7.08 9.83 15.29; Si75 5.25 4.76 18.53; Si76 6.57 7.66 18.78; H77 6.66 9.14 18.72; H78 5.24 7.38 19.39; H79 7.65 7.07 19.62; H80 6.10 4.78 19.74; H81 3.89 5.27 18.86; H82 5.18 3.38 18.00", "the path's end": "Ga4 6.21 6.21 16.76; As6 8.05 8.05 16.49; As10 7.12 4.37 15.43; As11 4.36 7.12 15.43; As12 9.92 7.05 15.21; As14 7.05 9.92 15.21; Si75 6.00 5.97 19.12; Si76 9.05 9.04 18.39; H77 9.96 10.11 17.92; H78 7.96 9.57 19.23; H79 9.78 7.97 19.10; H80 7.34 5.72 19.72; H81 5.45 7.22 19.72; H82 5.11 4.84 19.47"}, "run_times": ["relaxations with the learned potential PET-MAD and D3(BJ) (74 atoms): 33 s on 8 vCPUs (Intel Xeon).", "search for the step's paths with the learned potential PET-MAD and D3(BJ) (82 atoms): 1,927 s on 16 vCPUs (AMD EPYC).", "r²SCAN+rVV10 relaxation in our DFT code, with the learned potential PET-MAD choosing the steps, 4 runs (74 to 82 atoms): 62 to 370 s each on 16 vCPUs (AMD EPYC, Intel Xeon).", "r²SCAN+rVV10 single point in our DFT code, with a search for lower electronic states, 7 runs (74 to 82 atoms): 160 to 510 s each on 16 vCPUs (AMD EPYC, Intel Xeon, Intel Xeon Platinum 8488C).", "r²SCAN+rVV10 relaxation of a molecule in our DFT code, with the learned potential PET-MAD choosing the steps (8 atoms): 16 s on 8 vCPUs (AMD EPYC).", "r²SCAN+rVV10 single point of a molecule in our DFT code, with a search for lower electronic states, 2 runs (8 atoms): 19 to 25 s each on 8 vCPUs (AMD EPYC).", "r²SCAN+rVV10 search for saddles and their ends in our DFT code, with the learned potential PET-MAD choosing the steps (82 atoms): 2,968 s on 16 vCPUs (Intel Xeon).", "rev-vdW-DF2 single point of a molecule in our DFT code, with a search for lower electronic states (8 atoms): 11 s on 8 vCPUs (AMD EPYC).", "RPBE single point of a molecule in our DFT code, with a search for lower electronic states (8 atoms): 6 s on 8 vCPUs (AMD EPYC).", "HSE06-D3(BJ) single point of a molecule in our DFT code, with a search for lower electronic states (8 atoms): 13 s on 8 vCPUs (AMD EPYC).", "rev-vdW-DF2 single point in our DFT code, with a search for lower electronic states (74 atoms): 117 s on 16 vCPUs (AMD EPYC).", "RPBE single point in our DFT code, with a search for lower electronic states (74 atoms): 122 s on 16 vCPUs (AMD EPYC).", "HSE06-D3(BJ) single point in our DFT code, with a search for lower electronic states (74 atoms): 1,035 s on 16 vCPUs (Intel Xeon).", "r²SCAN+rVV10 single point in our DFT code, with a search for lower electronic states (74 atoms): 191 s on 32 vCPUs (AMD EPYC).", "rev-vdW-DF2 single points on 3 structures in our DFT code, with a search for lower electronic states (82 atoms): 464 s on 16 vCPUs (AMD EPYC).", "RPBE single points on 3 structures in our DFT code, with a search for lower electronic states (82 atoms): 834 s on 16 vCPUs (Intel Xeon).", "HSE06-D3(BJ) single points on 3 structures in our DFT code, with a search for lower electronic states (82 atoms): 95 s on one H100.", "r²SCAN+rVV10 single points on 3 structures in our DFT code, with a search for lower electronic states (82 atoms): 703 s on 32 vCPUs (AMD EPYC).", "r²SCAN+rVV10 force constants by finite differences in our DFT code, 4 runs (74 to 82 atoms): 551 to 1,337 s each on 16 vCPUs (AMD EPYC).", "r²SCAN+rVV10 force constants by finite differences in our DFT code (8 atoms): 80 s on 8 vCPUs (AMD EPYC)."]}